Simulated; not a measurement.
{"material": "Bi₂Se₃ on WSe₂", "family": "stacked monolayers of unlike semiconductors", "design": {"first": "WSe2", "second": "Bi2Se3"}, "what": "The band offsets of one monolayer on another. The barrier for an electron is the second sheet's conduction edge less the first's, and for a hole the first's valence edge less the second's. Where a sheet's two faces are of different elements, the one named last faces the other sheet. A polar sheet's free structure may be given either way up. No sheet's stability was tested. Structures are Cartesian, in Å.", "method": "The programs are VASP 6.6.1 (our patched build r9) and our DFT code, both without spin polarisation. Each free sheet is relaxed in r²SCAN+rVV10 in VASP, within its structure type, after a rough relaxation in PBEsol. Its band edges against the vacuum are from HSE06 in VASP, plus a shift by spin–orbit coupling. Its r²SCAN edges, which are given for comparison, are also VASP's, without the coupling. For WSe₂, the spin–orbit shift is from r²SCAN in VASP. For Bi₂Se₃, the spin–orbit shift is the difference between HSE06's bands with and without the coupling, in our DFT code. That sheet's bands are then interpolated onto a finer k-mesh, with the help of r²SCAN's bands with the coupling, also from our DFT code. A slightly strained common cell gives the spacing, the binding and the dipole that joining makes, which is added to the offsets. The stack is relaxed in r²SCAN+rVV10 in VASP, with no dipole correction. Its binding and dipole are from single points in r²SCAN+rVV10 in our DFT code, with a dipole correction and without spin–orbit coupling. The common cell stands for a twisted or incommensurate stack, on which the spacing and binding depend. The sheets' mixing of states and screening of each other are left out, as are excitons, and an alloy is one ordered cell. The check against measurements used only VASP, with spin–orbit shifts from r²SCAN, so the steps in our DFT code are untested against measurement.", "check_against_measurements": {"summary": "No barrier for electrons was scored against a measurement in this family. Five between dichalcogenides of Mo, W or Pt were missed by 0.07 eV on average (Baranowski 2017, Li 2021, Catanzaro 2023, Zhao 2024, Zhang 2025). The one that was found for another sheet, from MoS₂ into BN, is converted from two measurements for holes that disagree (Xing 2020, Huberich 2026), and the calculation is 1.3 eV under their mean. The barrier for holes failed its check, mostly through doubtful measurements that it missed by up to 2.8 eV, as from WSe₂ into SnS₂ (Zribi 2019). It was 0.4 to 0.5 eV too small into BN from three dichalcogenides (Ulstrup 2019, Sushko 2020, Magorrian 2022), and 0.4 too large from MoSe₂ into PbI₂ (Xiao 2020). From WS₂ into GaS it is 0.97 eV, against 0.58 for stoichiometric GaS and 0.92 for a sulphur-poor film (Lu 2021). The least change below is a guess from those misses. No binding energy was checked.", "properties": {"barrier for electrons": {"bar": "unchecked", "least_change_taken_as_resolved": "0.6 eV"}}, "failed": {"barrier for holes": "an error in a change of 1.12 eV, against a bar of 0.35 and 1.07 for predicting no change, mostly through three doubtful measurements among nine"}}, "caution": "Some of these results are doubtful; see the notes after them.", "first": {"name": "WSe2", "formula": "WSe2", "structure_type": "trigonal prisms, like MoS₂", "edges_against_the_facing_vacuum_eV": {"r2SCAN": {"valence": -5.308, "conduction": -3.622}, "HSE06": {"valence": -5.493, "conduction": -3.472}, "HSE06_with_spin_orbit_shift": {"valence": -5.248, "conduction": -3.527}}, "edges_in_this_cell's_zone": ["K", "K"], "gap_eV": 1.72, "least_direct_gap_eV": 1.72, "vacuum_rise_from_far_to_facing_side_eV": -0.0, "before_relaxing": {"symbols": ["Se", "W", "Se"], "cell": [[3.3667, 0.0, 0.0], [-1.68335, 2.915648, 0.0], [0.0, 0.0, 17.362545]], "positions": [[-0.0, 1.943765, 7.0], [0.0, 0.0, 8.681272], [-0.0, 1.943765, 10.362545]]}, "relaxed": {"symbols": ["Se", "W", "Se"], "cell": [[3.304491, 0.0, 0.0], [-1.652245, 2.861773, 0.0], [0.0, 0.0, 17.333978]], "positions": [[-0.0, 1.907849, 7.0], [-0.0, 0.0, 8.666989], [-0.0, 1.907849, 10.333978]]}}, "second": {"name": "Bi2Se3", "formula": "Bi2Se3", "structure_type": "five planes, like Bi₂Te₃", "edges_against_the_facing_vacuum_eV": {"r2SCAN": {"valence": -6.202, "conduction": -4.97}, "HSE06": {"valence": -6.421, "conduction": -4.964}, "HSE06_with_spin_orbit_shift": {"valence": -6.317, "conduction": -5.525}}, "edges_in_this_cell's_zone": ["0.41 Å⁻¹ from Γ", "Γ"], "gap_eV": 0.792, "least_direct_gap_eV": 1.094, "vacuum_rise_from_far_to_facing_side_eV": -0.0, "before_relaxing": {"symbols": ["Se", "Bi", "Se", "Bi", "Se"], "cell": [[4.23, 0.0, 0.0], [-2.115, 3.663287, 0.0], [0.0, 0.0, 19.64]], "positions": [[0.0, 0.0, 7.0], [0.0, 2.442192, 8.41], [2.115, 1.221096, 9.82], [0.0, 0.0, 11.23], [0.0, 2.442192, 12.64]]}, "relaxed": {"symbols": ["Se", "Bi", "Se", "Bi", "Se"], "cell": [[4.131116, 0.0, 0.0], [-2.065558, 3.577652, 0.0], [0.0, 0.0, 21.00581]], "positions": [[0.0, 0.0, 7.0], [0.0, 2.385101, 8.558279], [2.065558, 1.192551, 10.502905], [-0.0, 0.0, 12.447531], [0.0, 2.385101, 14.00581]]}}, "alignment": "type III, with the conduction edge of Bi₂Se₃ 0.20 eV below the valence edge of WSe₂", "barriers_from_first_into_second_eV": {"electron": -1.918, "hole": 0.99}, "stack": {"principal_strains": [[-0.0032, -0.0032], [0.0033, 0.0033]], "spacing_A": 3.453, "rigid_binding_meV_per_A2": 15.14, "rise_of_second_sheet_by_the_dipole_eV": 0.079, "before_relaxing": {"symbols": ["Se", "W", "Se", "Se", "W", "Se", "Se", "W", "Se", "Se", "W", "Se", "Se", "W", "Se", "Se", "W", "Se", "Se", "W", "Se", "Se", "W", "Se", "Se", "W", "Se", "Se", "W", "Se", "Se", "W", "Se", "Se", "W", "Se", "Se", "W", "Se", "Se", "W", "Se", "Se", "W", "Se", "Se", "W", "Se", "Se", "W", "Se", "Se", "W", "Se", "Se", "W", "Se", "Se", "Bi", "Se", "Bi", "Se", "Se", "Bi", "Se", "Bi", "Se", "Se", "Bi", "Se", "Bi", "Se", "Se", "Bi", "Se", "Bi", "Se", "Se", "Bi", "Se", "Bi", "Se", "Se", "Bi", "Se", "Bi", "Se", "Se", "Bi", "Se", "Bi", "Se", "Se", "Bi", "Se", "Bi", "Se", "Se", "Bi", "Se", "Bi", "Se", "Se", "Bi", "Se", "Bi", "Se", "Se", "Bi", "Se", "Bi", "Se", "Se", "Bi", "Se", "Bi", "Se"], "cell": [[14.35735, 0.0, 0.0], [-7.178673, 12.433831, 0.0], [0.0, 0.0, 27.615788]], "positions": [[4.911727, 9.379907, 7.0], [4.156077, 11.125006, 8.666989], [4.911727, 9.379907, 10.333978], [7.556501, 7.416671, 7.0], [6.800851, 9.16177, 8.666989], [7.556501, 7.416671, 10.333978], [10.201276, 5.453434, 7.0], [9.445626, 7.198533, 8.666989], [10.201276, 5.453434, 10.333978], [-0.755648, 10.034319, 7.0], [-1.511298, 11.779418, 8.666989], [-0.755648, 10.034319, 10.333978], [1.889127, 8.071083, 7.0], [1.133476, 9.816182, 8.666989], [1.889127, 8.071083, 10.333978], [4.533901, 6.107846, 7.0], [3.778251, 7.852946, 8.666989], [4.533901, 6.107846, 10.333978], [7.178676, 4.14461, 7.0], [6.423026, 5.889709, 8.666989], [7.178676, 4.14461, 10.333978], [9.82345, 2.181374, 7.0], [9.0678, 3.926473, 8.666989], [9.82345, 2.181374, 10.333978], [12.468225, 0.218137, 7.0], [11.712575, 1.963236, 8.666989], [12.468225, 0.218137, 10.333978], [-3.778248, 8.725495, 7.0], [-4.533898, 10.470594, 8.666989], [-3.778248, 8.725495, 10.333978], [-1.133474, 6.762259, 7.0], [-1.889124, 8.507358, 8.666989], [-1.133474, 6.762259, 10.333978], [1.511301, 4.799022, 7.0], [0.755651, 6.544121, 8.666989], [1.511301, 4.799022, 10.333978], [4.156076, 2.835786, 7.0], [3.400426, 4.580885, 8.666989], [4.156076, 2.835786, 10.333978], [6.80085, 0.872549, 7.0], [6.0452, 2.617649, 8.666989], [6.80085, 0.872549, 10.333978], [2.266952, 11.343143, 7.0], [8.689975, 0.654412, 8.666989], [2.266952, 11.343143, 10.333978], [-1.511299, 3.490198, 7.0], [-2.266949, 5.235297, 8.666989], [-1.511299, 3.490198, 10.333978], [1.133476, 1.526961, 7.0], [0.377825, 3.272061, 8.666989], [1.133476, 1.526961, 10.333978], [-3.400423, 11.997556, 7.0], [3.0226, 1.308824, 8.666989], [-3.400423, 11.997556, 10.333978], [7.934327, 10.688731, 7.0], [0.0, 0.0, 8.666989], [7.934327, 10.688731, 10.333978], [11.078013, 2.242305, 20.615788], [9.881567, 0.17, 19.057509], [8.685121, 2.242305, 17.112883], [11.078013, 2.242305, 15.168257], [9.881567, 0.17, 13.609978], [7.488676, 8.45922, 20.615788], [6.29223, 6.386916, 19.057509], [5.095784, 8.45922, 17.112883], [7.488676, 8.45922, 15.168257], [6.29223, 6.386916, 13.609978], [7.488675, 4.31461, 20.615788], [6.292229, 2.242305, 19.057509], [5.095784, 4.31461, 17.112883], [7.488675, 4.31461, 15.168257], [6.292229, 2.242305, 13.609978], [7.488675, 0.17, 20.615788], [-0.886444, 10.531526, 19.057509], [5.095783, 0.17, 17.112883], [7.488675, 0.17, 15.168257], [-0.886444, 10.531526, 13.609978], [3.899339, 10.531525, 20.615788], [2.702893, 8.459221, 19.057509], [1.506447, 10.531525, 17.112883], [3.899339, 10.531525, 15.168257], [2.702893, 8.459221, 13.609978], [3.899338, 6.386915, 20.615788], [2.702892, 4.31461, 19.057509], [1.506447, 6.386915, 17.112883], [3.899338, 6.386915, 15.168257], [2.702892, 4.31461, 13.609978], [3.899338, 2.242305, 20.615788], [2.702892, 0.17, 19.057509], [1.506446, 2.242305, 17.112883], [3.899338, 2.242305, 15.168257], [2.702892, 0.17, 13.609978], [0.310001, 8.45922, 20.615788], [-0.886445, 6.386916, 19.057509], [-2.082891, 8.45922, 17.112883], [0.310001, 8.45922, 15.168257], [-0.886445, 6.386916, 13.609978], [0.310001, 4.31461, 20.615788], [-0.886445, 2.242305, 19.057509], [-2.082891, 4.31461, 17.112883], [0.310001, 4.31461, 15.168257], [-0.886445, 2.242305, 13.609978], [0.31, 0.17, 20.615788], [6.292231, 10.531526, 19.057509], [12.274458, 0.17, 17.112883], [0.31, 0.17, 15.168257], [6.292231, 10.531526, 13.609978], [-3.279336, 10.531525, 20.615788], [-4.475782, 8.459221, 19.057509], [-5.672228, 10.531525, 17.112883], [-3.279336, 10.531525, 15.168257], [-4.475782, 8.459221, 13.609978], [-3.279336, 6.386915, 20.615788], [9.881567, 4.31461, 19.057509], [8.685121, 6.386915, 17.112883], [-3.279336, 6.386915, 15.168257], [9.881567, 4.31461, 13.609978]]}, "relaxed": {"symbols": ["Se", "W", "Se", "Se", "W", "Se", "Se", "W", "Se", "Se", "W", "Se", "Se", "W", "Se", "Se", "W", "Se", "Se", "W", "Se", "Se", "W", "Se", "Se", "W", "Se", "Se", "W", "Se", "Se", "W", "Se", "Se", "W", "Se", "Se", "W", "Se", "Se", "W", "Se", "Se", "W", "Se", "Se", "W", "Se", "Se", "W", "Se", "Se", "W", "Se", "Se", "W", "Se", "Se", "Bi", "Se", "Bi", "Se", "Se", "Bi", "Se", "Bi", "Se", "Se", "Bi", "Se", "Bi", "Se", "Se", "Bi", "Se", "Bi", "Se", "Se", "Bi", "Se", "Bi", "Se", "Se", "Bi", "Se", "Bi", "Se", "Se", "Bi", "Se", "Bi", "Se", "Se", "Bi", "Se", "Bi", "Se", "Se", "Bi", "Se", "Bi", "Se", "Se", "Bi", "Se", "Bi", "Se", "Se", "Bi", "Se", "Bi", "Se", "Se", "Bi", "Se", "Bi", "Se"], "cell": [[14.35735, 0.0, 0.0], [-7.178673, 12.433831, 0.0], [0.0, 0.0, 27.802451]], "positions": [[4.912298, 9.380263, 7.012343], [4.156656, 11.124414, 8.684113], [4.909255, 9.377781, 10.357623], [7.554798, 7.416283, 7.011951], [6.800722, 9.16208, 8.685028], [7.561228, 7.419249, 10.35663], [10.198911, 5.45191, 7.008058], [9.446355, 7.201183, 8.677421], [10.203891, 5.461277, 10.349178], [-0.754024, 10.036801, 7.000584], [-1.50968, 11.778803, 8.675635], [-0.754233, 10.028009, 10.334957], [1.891882, 8.069869, 7.004618], [1.134948, 9.814477, 8.671863], [1.881178, 8.067579, 10.342913], [4.535037, 6.107333, 7.013809], [3.777748, 7.852423, 8.682201], [4.529557, 6.107761, 10.358784], [7.177963, 4.145014, 7.015633], [6.423358, 5.890502, 8.688542], [7.179975, 4.145899, 10.362103], [9.822647, 2.181454, 7.01289], [9.067567, 3.927051, 8.685149], [9.822109, 2.182409, 10.358834], [12.468075, 0.21872, 7.013606], [11.711518, 1.963753, 8.685003], [12.467426, 0.218218, 10.359693], [-3.781568, 8.727754, 7.00205], [-4.532827, 10.472563, 8.676777], [-3.770115, 8.729748, 10.339612], [-1.133937, 6.760167, 7.0], [-1.888724, 8.508501, 8.664702], [-1.136514, 6.767798, 10.333872], [1.512084, 4.795392, 7.00815], [0.753677, 6.542852, 8.671506], [1.5035, 4.80181, 10.350814], [4.157069, 2.837082, 7.014273], [3.398539, 4.580164, 8.685442], [4.156495, 2.835431, 10.361094], [6.801521, 0.875363, 7.010885], [6.045871, 2.617866, 8.688452], [6.803067, 0.866491, 10.354657], [2.270237, 11.344654, 7.008206], [8.691431, 0.652936, 8.683304], [2.265016, 11.335593, 10.351234], [-1.511557, 3.487848, 7.009079], [-2.26817, 5.236098, 8.673897], [-1.514084, 3.497049, 10.352035], [1.134255, 1.526492, 7.013085], [0.37614, 3.27154, 8.682233], [1.133883, 1.527722, 10.358231], [-3.400755, 12.000021, 7.007987], [3.023615, 1.308892, 8.685117], [-3.393735, 11.993629, 10.349841], [7.932452, 10.68923, 7.011425], [9.7e-05, 0.000273, 8.684934], [7.939518, 10.688802, 10.355321], [11.078319, 2.242694, 20.802451], [9.883127, 0.170207, 19.248016], [8.685302, 2.242941, 17.304662], [11.075934, 2.239854, 15.359852], [9.882943, 0.17615, 13.800969], [7.489266, 8.458811, 20.802309], [6.291954, 6.387606, 19.249256], [5.093704, 8.45933, 17.305358], [7.488719, 8.458083, 15.361099], [6.291067, 6.38468, 13.799131], [7.488185, 4.313388, 20.801657], [6.292754, 2.24195, 19.249163], [5.096064, 4.314916, 17.302982], [7.486619, 4.313268, 15.359716], [6.290103, 2.246021, 13.800506], [7.489178, 0.170192, 20.801803], [-0.885873, 10.531998, 19.249395], [5.094626, 0.168639, 17.303231], [7.488457, 0.1725, 15.362761], [-0.888982, 10.536961, 13.815394], [3.898743, 10.530535, 20.80188], [2.703473, 8.459263, 19.248645], [1.505397, 10.532318, 17.303164], [3.902312, 10.53105, 15.36061], [2.710117, 8.463754, 13.809081], [3.900722, 6.386943, 20.801905], [2.702471, 4.313669, 19.249055], [1.504357, 6.388053, 17.302664], [3.903772, 6.38534, 15.361097], [2.709138, 4.311511, 13.802742], [3.899887, 2.242868, 20.802202], [2.702136, 0.169993, 19.248301], [1.506851, 2.241508, 17.305645], [3.899582, 2.245613, 15.36014], [2.696425, 0.172893, 13.802468], [0.310384, 8.459701, 20.802021], [-0.886475, 6.386179, 19.249363], [-2.082929, 8.458704, 17.301919], [0.312485, 8.458875, 15.368381], [-0.882738, 6.381308, 13.816155], [0.3101, 4.313957, 20.801742], [-0.886597, 2.240916, 19.247337], [-2.081338, 4.31654, 17.303728], [0.310406, 4.313088, 15.363188], [-0.884039, 2.237736, 13.79995], [0.311266, 0.169924, 20.802282], [6.291942, 10.532463, 19.247499], [12.273201, 0.170851, 17.307046], [0.30969, 0.171498, 15.358752], [6.290394, 10.530555, 13.799371], [-3.279847, 10.530231, 20.801673], [-4.476705, 8.459704, 19.248891], [-5.671486, 10.530639, 17.304725], [-3.281201, 10.535689, 15.365771], [-4.484111, 8.45573, 13.811416], [-3.278069, 6.38658, 20.801879], [9.881918, 4.314403, 19.248877], [8.684477, 6.387596, 17.303249], [-3.282376, 6.383944, 15.366068], [9.879707, 4.305812, 13.804205]]}}, "notes_on_the_results": {"warnings": ["Whatever its alignment is said to be, the junction has next to no gap, by HSE06's or r²SCAN's edges or at the k-points of the strained stack. Electrons can then cross between the sheets, which the stack's coarse k-mesh counts badly, so the dipole, the barriers and the type of alignment are unreliable."]}, "run_times": ["HSE06 bands of a free sheet in our DFT code, on 12×12 k-points (5 atoms): 28 s on 16 vCPUs (Intel Xeon).", "HSE06 bands of a free sheet with spin–orbit coupling in our DFT code, on 12×12 k-points (5 atoms): 960 s on 16 vCPUs (Intel Xeon).", "r²SCAN bands of a free sheet with spin–orbit coupling in our DFT code, on 24×24 k-points (5 atoms): 79 s on 16 vCPUs (Intel Xeon).", "single point in r²SCAN+rVV10, in our DFT code, 3 runs (57 to 117 atoms): 32 to 95 s each on 16 vCPUs (AMD EPYC, Intel Xeon)."]}